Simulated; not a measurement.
{"formula": "Ba3Zr2S7", "space_group": "P4_2/mnm", "property": "relaxed structure and ground state", "method": {"name": "HSEsol", "program": "dft", "in_general": "The crystal is relaxed with density functional theory in a plane-wave PAW code, using HSEsol, a hybrid of PBEsol with a quarter of exact exchange at short range, with spin. DFT starts from a learned potential's guess (PET-MAD or PET-OMat) where that lies near the starting structure, and from the starting structure too where the guess goes far. A few collinear magnetic orders are tried wherever a moment survives, and the relaxation keeps the starting symmetry unless such an order lowers it. All this is at 0 K, for perfectly ordered crystals, without zero-point energy, spin–orbit coupling, a Hubbard U or long-range dispersion forces. Here r²SCAN relaxes each crystal first and searches its magnetic orders. HSEsol then relaxes it again on a coarser k-mesh, and its energy is corrected to the usual mesh by the change that r²SCAN shows between the two. In HSE06, where we tested it, that leaves an error of about 2 meV per atom in an insulator, and up to 20 in a metal. Where both functionals give a crystal no moments and a gap of over 0.15 eV, and r²SCAN shows that the coarser mesh displaces its structure, that is corrected in the same way.", "caveats": ["HSEsol keeps HSE06's screening length, which HSE06's authors chose partly by its agreement with 13 solids' measured band gaps, and this crystal may have been among them."]}, "structure": {"cell": {"a": 7.052, "c": 25.08}, "sites": [["Ba", "4f", 0.2452, 0.2452, 0], ["Ba", "8j", 0.2645, 0.2645, 0.1809], ["Zr", "8j", 0.2507, 0.2507, 0.4001], ["S", "4e", 0, 0, 0.1124], ["S", "4e", 0, 0, 0.4184], ["S", "4g", 0.2056, 0.7944, 0], ["S", "8h", 0, 0.5, 0.0955], ["S", "8j", 0.2141, 0.2141, 0.3019]], "relaxed_in": "HSEsol", "starting_structure": "a measured one from the Crystallography Open Database", "before_relaxation": {"space_group": "P4_2/mnm", "cell": {"a": 7.057, "c": 25.371}, "sites": [["Ba", "4f", 0.2462, 0.2462, 0], ["Ba", "8j", 0.2605, 0.2605, 0.1815], ["Zr", "8j", 0.2503, 0.2503, 0.4002], ["S", "4e", 0, 0, 0.1089], ["S", "4e", 0, 0, 0.4159], ["S", "4g", 0.2141, 0.7859, 0], ["S", "8h", 0, 0.5, 0.0955], ["S", "8j", 0.2218, 0.2218, 0.302]]}}, "values": {"volume_Å3_per_atom": 25.98, "density_g_per_cm3": 4.36, "formation_energy_eV_per_atom": -2.132, "band_gap_eV": 1.48, "least_direct_gap_eV": 1.61, "magnetic_order": "none"}, "measured": ["Measured at 153 K: a = 7.057 Å and c = 25.371 Å (Hung et al., Acta Crystallographica C, 1997; COD 2006288). The relaxed volume is 1.3% smaller. In the measured cell, the relaxed fractional coordinates put every atom within 0.09 Å of its measured place."], "notes_on_the_results": {"notes": ["Relaxed Ba₃Zr₂S₇: space group P4_2/mnm, 48 atoms in the primitive cell, 25.98 Å³ per atom, 4.36 g/cm³", "Neighbours: Ba1 has 12 S at 3.19 to 3.88 Å [BaS₁₂ cuboctahedron]. Ba2 has 9 S (7 at 3.08 to 3.42 and 2 at 3.91 Å). Zr has 6 S at 2.49 to 2.54 Å [ZrS₆ octahedron]. S1 and S3 have 2 Zr at 2.51 to 2.54 Å (160 to 166° apart) and 4 Ba (2 at 3.15 to 3.19 and 2 at 3.73 to 3.88 Å). S2 and S4 have 2 Zr at 2.50 to 2.54 Å (159 to 175° apart) and 4 Ba at 3.26 to 3.46 Å. S5 has 1 Zr at 2.49 Å and 5 Ba (1 at 3.08, 2 at 3.20 and 2 at 3.91 Å). The shortest Ba–Zr distance is 3.99 Å.", "Formation energy: −2.132 eV per atom, from bcc Ba (space group Im-3m), ω-Zr (space group P6/mmm; HSEsol puts this form 12 meV per atom lower than hcp Zr) and orthorhombic S₈ (space group Fddd).", "Magnetism: no moments.", "r²SCAN had relaxed the crystal to 26.95 Å³ per atom.", "Band gap (HSEsol): 1.48 eV, indirect, from M to Γ. The least direct gap is 1.61 eV, at Γ. On this structure r²SCAN's gap is 1.08 eV, and its least direct gap is 1.21 eV."]}, "run_times": {"this_calculation": ["The learned potential PET-MAD, first guess at the structure, which DFT may not use (48 atoms): 22 s on 4 vCPUs (AMD EPYC).", "r²SCAN single point, 3 runs (48 atoms): from 13 s (32 k-points) to 28 s (64 k-points) on 16 vCPUs, summing to 69 s.", "r²SCAN single point (48 atoms, 9 k-points): 17 s on 4 vCPUs (AMD EPYC).", "r²SCAN relaxation (48 atoms, 16 k-points, 5 steps): 18 s on 16 vCPUs (AMD EPYC).", "HSEsol relaxation (48 atoms, 9 k-points, 8 steps): 20 min on 32 vCPUs (Intel Xeon).", "r²SCAN single point with band energies, 2 runs (48 atoms, 16 k-points): 25 s (bands at 26 k-points) and 28 s (bands at 12 k-points) on 16 vCPUs.", "HSEsol single point with band energies (48 atoms, 9 k-points, bands at 2 k-points): 4.0 min on 32 vCPUs (AMD EPYC).", "Together these used 14 vCPU-hours."]}}